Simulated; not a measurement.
{"formula": "Cu2CoB2O6", "space_group": "P2_1/c", "property": "refractive index and optical absorption", "method": {"name": "r²SCAN+U by independent particles, moved to HSE06's gap, without excitons, local fields, phonons or spin–orbit coupling", "program": "dft", "known_error": "We have no test on magnets, and in our tests on 54 other crystals with direct gaps over 1.2 eV, it missed the refractive index measured below the gap by 3% on average."}, "notes": ["The onsets share the error of HSE06's gap. In our tests on 44 magnetic insulators of 3d metals, HSE06 missed the measured gap, mostly an edge of absorption, by 0.7 eV on average, and was usually too wide.", "Coordinates of k are in the reciprocal axes of the conventional cell.", "The remaining notes are on the crystal's structure and ground state.", "r²SCAN binds monovalent Cu in oxides too weakly against divalent Cu and the metal, by about 0.1 eV for each Cu atom in our test against measurement. So it makes Cu₂O unstable against CuO and Cu, though the real one is stable.", "r²SCAN+U can choose the wrong magnetic order, or give one to a crystal that really has none."], "caution": "Some of these results are doubtful; see the notes after them.", "structure": {"cell": {"a": 3.243, "b": 14.854, "c": 9.137, "beta": 93.91}, "sites": [["Cu", "4e", 0.1647, 0.2414, 0.1227], ["Cu", "4e", 0.1836, 0.0438, 0.6382], ["Co", "4e", 0.3213, 0.6365, 0.6257], ["B", "4e", 0.3093, 0.652, 0.0957], ["B", "4e", 0.3681, 0.0806, 0.1638], ["O", "4e", 0.1597, 0.1559, 0.7388], ["O", "4e", 0.1917, 0.117, 0.0374], ["O", "4e", 0.1737, 0.5727, 0.0376], ["O", "4e", 0.2657, 0.7329, 0.0292], ["O", "4e", 0.4258, 0.5054, 0.7008], ["O", "4e", 0.489, 0.1522, 0.2627]], "relaxed_in": "r²SCAN+U (U = 2.3 eV on Co)", "starting_structure": "a measured one from the Crystallography Open Database"}, "values": {"refractive_index_at_long_wavelengths": 1.91, "electronic_permittivity": 3.64, "refractive_index_at_589_nm": 1.98, "refractive_index_at_589_nm_by_polarisation": {"at 23° from a": 1.79, "at 27° from c": 2.01, "along b": 2.12}, "birefringence_at_long_wavelengths": 0.265, "birefringence_at_589_nm": 0.33, "abbe_number": 15, "onset_of_direct_absorption_at_1_per_μm_eV": 3.17, "onset_above_band_gap_eV": 0.06, "onset_of_direct_absorption_at_10_per_μm_eV": 3.31, "direct_absorption_at_589_nm_per_μm": 0, "efficiency_of_an_ideal_solar_cell_0.5_μm_thick_by_direct_absorption_percent": 3.0}, "ground_state": {"method": "r²SCAN+U", "program": "dft", "energy_above_hull_meV_per_atom": 47, "magnetic_order": "antiferromagnetic"}, "notes_on_the_results": {"notes": ["Every transition is moved up by 1.74 eV, which makes the least direct gap 3.12 eV, as in HSE06. That is also its band gap, to within 0.02 eV.", "The transition across r²SCAN+U's least direct gap, at the zone-boundary point k = (0, 0.5, 0), is forbidden or nearly so: its Kane energy 2|p|²/m is under 0.01 eV. No transition at that point up to 3.0 eV higher has a mean Kane energy of 1 eV.", "Some polarisation reaches 1 per μm at 3.14 eV, and at 3.30 eV all of them do, a spread of 0.15 eV. The first polarisation lies along b and the last at 12° from a, 90° apart.", "Up to 10 eV, the mean ε₂, smoothed, has peaks of 2.2 at 3.7 eV, 1.5 at 5.1 eV and 2.0 at 6.7 eV.", "Sunlight (AM1.5G) offers 1.3 mA/cm² above the band gap of 3.11 eV, of which a film 500 nm thick on a mirror, with no reflection at its front, absorbs 1.2. With only the radiative loss of a perfect absorber with that gap, a film's efficiency would be 3.0%. That is as uncertain as the absorption near the edge.", "The shift exceeds the gap that it corrects, so the strength of the absorption near the edge is uncertain. Where that absorption is strong, the index is uncertain too, even at long wavelengths. In a magnet one shift for all transitions is crude, and those within an ion's own shell, which colour many such crystals, are missing.", "The remaining notes are on the crystal's structure and ground state.", "The crystal has moments on Cu, which has no U, and in our tests on such compounds the gap in r²SCAN+U was typically a third of HSE06's."]}, "run_times": {"this_property": ["HSE06 single point with band energies (44 atoms, 24 k-points, bands at 8 k-points, spin-polarised): 6.2 min on 32 vCPUs (AMD EPYC).", "r²SCAN+U single point with independent-particle optics, 2 runs (44 atoms, 96 k-points, spin-polarised): 7.9 min (1 k-point for the optics, 73 empty bands) and 86 min (127 empty bands) on 16 vCPUs (AMD EPYC).", "Together these used 28 vCPU-hours."]}}